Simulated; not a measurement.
{"formula": "Sr4Fe3IrO12", "space_group": "P4/m", "property": "magnetic ground state among collinear orders", "method": {"name": "r²SCAN+U (U = 2.5 eV on Fe)", "program": "dft", "known_error": "On oxides and halides with a U in our tests, it told rightly whether a magnet has a net moment or is an antiferromagnet in 158 of 184, missed measured ordered moments by 0.3 μB on average, and gave an order to 10 of 11 that really have none. Its competing phases and elements may have used any of our builds. Put on one zero, their energies agreed within 0.13 meV per atom in nine of ten, but about one magnetic run in fifty ended in another state."}, "notes": ["The moments are spins alone, and a site's is that within a sphere whose radius is about 0.4 of its atom's shortest bond. That holds only a third to three quarters of a 4d or 5d ion's spin.", "A label such as Fe1 counts that element's sites, in the structure's order.", "The values with spin–orbit coupling rest on a further run, with no atom moved and the spins started along c. All the others leave it out.", "The magnetic orders were compared without spin–orbit coupling, which is strong on Ir, and can change which is lowest."], "caution": "Some of these results are doubtful; see the notes after them.", "structure": {"cell": {"a": 5.465, "c": 8.012}, "sites": [["Sr", "4i", 0, 0.5, 0.2353], ["Fe", "1a", 0, 0, 0], ["Fe", "1b", 0, 0, 0.5], ["Fe", "1c", 0.5, 0.5, 0], ["Ir", "1d", 0.5, 0.5, 0.5], ["O", "2g", 0, 0, 0.2491], ["O", "2h", 0.5, 0.5, 0.2609], ["O", "4j", 0.2504, 0.2654, 0], ["O", "4k", 0.2029, 0.69, 0.5]], "relaxed_in": "r²SCAN+U (U = 2.5 eV on Fe)", "starting_structure": "a guess, made by putting other elements into another crystal's structure, and relaxing or resizing it with learned potentials"}, "values": {"magnetic_order": "ferrimagnetic", "kind_of_order_is_decided_in_this_method": true, "net_moment_μB_per_formula_unit": 7.0, "magnetisation_T": 0.34, "site_moments_μB": {"Fe1": 3.85, "Fe2": -3.94, "Fe3": 3.49, "Ir": 1.1, "O2": 0.26, "O3": 0.13, "O4": 0.1}, "with_spin_orbit": {"sizes_of_spin_moments_μB": {"Fe": {"from": 3.48, "to": 3.94}, "Ir": 1.04, "O": {"from": 0.01, "to": 0.25}}, "net_spin_moment_μB_per_formula_unit": 6.83}, "without_it_on_the_same_k_points": {"sizes_of_spin_moments_μB": {"Fe": {"from": 3.49, "to": 3.94}, "Ir": 1.1, "O": {"from": 0.01, "to": 0.26}}, "net_spin_moment_μB_per_formula_unit": 7.0}, "list_of_orders": [{"order": "the ground state's order (spins opposed in none of the Fe1–Fe3 pairs at 3.88 Å, all of the Fe2–Ir pairs at 3.88 Å, all of the Fe1–Fe2 pairs at 3.98 Å and none of the Fe3–Ir pairs at 3.98 Å)", "energy_meV_per_magnetic_atom": -31}, {"order": "spins opposed in half of the Fe1–Fe3 pairs at 3.88 Å, half of the Fe2–Ir pairs at 3.88 Å, all of the Fe1–Fe2 pairs at 3.98 Å and none of the Fe3–Ir pairs at 3.98 Å", "energy_meV_per_magnetic_atom": -26}, {"order": "spins opposed in none of the Fe1–Fe3 pairs at 3.88 Å, all of the Fe2–Ir pairs at 3.88 Å, half of the Fe1–Fe2 pairs at 3.98 Å and half of the Fe3–Ir pairs at 3.98 Å", "energy_meV_per_magnetic_atom": -23}, {"order": "Fe opposed to Ir (spins opposed in none of the Fe1–Fe3 pairs at 3.88 Å, all of the Fe2–Ir pairs at 3.88 Å, none of the Fe1–Fe2 pairs at 3.98 Å and all of the Fe3–Ir pairs at 3.98 Å)", "energy_meV_per_magnetic_atom": -0.9}, {"order": "parallel spins", "energy_meV_per_magnetic_atom": 0}, {"order": "spins opposed in all of the Fe1–Fe3 pairs at 3.88 Å, all of the Fe2–Ir pairs at 3.88 Å, all of the Fe1–Fe2 pairs at 3.98 Å and all of the Fe3–Ir pairs at 3.98 Å", "energy_meV_per_magnetic_atom": 60}]}, "ground_state": {"method": "r²SCAN+U", "program": "dft", "energy_above_hull_meV_per_atom": 0}, "notes_on_the_results": {"notes": ["By their coarse meshes of k-points, the list's energies can be several meV off.", "Spins are opposed in all of the Fe2–Ir pairs at 3.86 Å and in all of the Fe1–Fe2 pairs at 4.01 Å. The pairs that O bridges at over 140° are Fe–O–Fe at 3.86 Å (177°) and 4.01 Å (180°), 1/3 opposed; and Fe–O–Ir at 3.86 Å (156°) and 4.01 Å (180°), 2/3 opposed.", "This is the lowest state found from 23 collinear starts. The list's distances and energies, per Fe or Ir atom, are from rougher runs with fewer k-points, on the structure relaxed from parallel spins. With the two compared states relaxed and with the full k-points, this state lies 40 meV per Fe or Ir atom below parallel spins. The list leaves out further states, from −17.1 up. In the list, the states at −0.9, 0 and +60 are metals.", "The electrons with a U may settle in several states, and this is the lowest that a search found in this cell.", "The crystal has moments on Ir, which has no U, and in our tests on such compounds the gap in r²SCAN+U was typically a third of HSE06's."]}}